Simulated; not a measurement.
{"series": "A free film of anatase (I4₁/amd) TiO2 with (001) faces, 6 layers of cations thick, bare", "what_changes": "the strain", "about": "These values are gathered from the members' own records, and the series may have further members that aren't given here. A pair of members is compared in the methods that have both. The methods disagree on it if two put it in opposite orders, each by more than any stated margin, and it's otherwise too close to tell if one is within that margin. Signs are counted likewise. A percentage is null where the mean size is within the margin. Agreement between methods doesn't show that they're right.", "quantities": [{"quantity": "the mean surface energy of its two faces, in J/m²", "methods_and_checks": ["Single points, in VASP unless another code is named, on r²SCAN+rVV10 structures that the learned potential PET-MAD searched, at 0 K with static nuclei. One-shot HSE06 is HSE06's energy and levels on r²SCAN+rVV10's orbitals, without self-consistency. r²SCAN+rVV10's bare surface energies, as means over Wulff shapes, against 17 measured on oxides, nearly all by calorimetry on powders: 28% off on average (our mark is 25%), and 7 are too large in size; the changes between them are 79% off (mark 50%), and 37 of 49 go the right way. This missed our marks. The measurements disagree too: monoclinic ZrO2 has 3.45 J/m² by its heat of solution (Radha et al., 2009), and 1.93 by that of adsorbing water (Drazin and Castro, 2015). r²SCAN+rVV10's shifts of the outer atoms, against 18 from diffraction on TiO2, Al2O3, MgO and ZnO: 64% off on average (our mark is 40%), and 12 are too large in size; 16 of 18 have the right sign. This missed our marks. A search with twice the effort, from another seed, found a lower form, by over 0.02 J/m², in 0 of 40 bare films that keep their phase. The largest gain was 0.00 J/m², or 0% of their mean surface energy. The records give the forms so found, but a film with no such start may have missed as much."], "members": [{"member": "at -2% biaxial strain", "r²SCAN+rVV10": 1.276, "r²SCAN": 1.094, "PBEsol": 1.022, "LDA": 1.259, "one-shot HSE06": 1.011, "HSE06": 1.021}, {"member": "at its crystal's own lattice", "r²SCAN+rVV10": 1.359, "r²SCAN": 1.178, "PBEsol": 1.1, "LDA": 1.328, "one-shot HSE06": 1.085, "HSE06": 1.096}, {"member": "at +2% biaxial strain", "r²SCAN+rVV10": 1.398, "r²SCAN": 1.216, "PBEsol": 1.137, "LDA": 1.362, "one-shot HSE06": 1.112, "HSE06": 1.124}, {"member": "with its lattice free", "r²SCAN+rVV10": 1.098, "r²SCAN": 0.94, "PBEsol": 0.842, "LDA": 1.009, "one-shot HSE06": 0.857, "HSE06": 0.868}], "agreement": {"margin": 0.02, "all methods": {"on_each_member's_sign": {"agree": 4, "disagree": 0}, "on_each_pair's_order": {"agree": 6, "disagree": 0}}, "r²SCAN against r²SCAN+rVV10": {"on_each_member's_sign": {"agree": 4, "disagree": 0}, "on_each_pair's_order": {"agree": 6, "disagree": 0}, "mean_difference": -0.176, "mean_absolute_difference_as_percent_of_the_mean_size": 13.7, "mean_absolute_difference_in_changes_between_members_as_percent_of_their_mean_size": 7.4}, "PBEsol against r²SCAN+rVV10": {"on_each_member's_sign": {"agree": 4, "disagree": 0}, "on_each_pair's_order": {"agree": 6, "disagree": 0}, "mean_difference": -0.257, "mean_absolute_difference_as_percent_of_the_mean_size": 20.1, "mean_absolute_difference_in_changes_between_members_as_percent_of_their_mean_size": 2.4}, "LDA against r²SCAN+rVV10": {"on_each_member's_sign": {"agree": 4, "disagree": 0}, "on_each_pair's_order": {"agree": 6, "disagree": 0}, "mean_difference": -0.0433, "mean_absolute_difference_as_percent_of_the_mean_size": 3.4, "mean_absolute_difference_in_changes_between_members_as_percent_of_their_mean_size": 22.5}, "one-shot HSE06 against r²SCAN+rVV10": {"on_each_member's_sign": {"agree": 4, "disagree": 0}, "on_each_pair's_order": {"agree": 6, "disagree": 0}, "mean_difference": -0.267, "mean_absolute_difference_as_percent_of_the_mean_size": 20.8, "mean_absolute_difference_in_changes_between_members_as_percent_of_their_mean_size": 14.6}, "HSE06 against r²SCAN+rVV10": {"on_each_member's_sign": {"agree": 4, "disagree": 0}, "on_each_pair's_order": {"agree": 6, "disagree": 0}, "mean_difference": -0.255, "mean_absolute_difference_as_percent_of_the_mean_size": 19.9, "mean_absolute_difference_in_changes_between_members_as_percent_of_their_mean_size": 14.2}}}, {"quantity": "the film's energy over the compound's usual crystal, in meV per cation", "methods_and_checks": ["Single points, in VASP unless another code is named, on r²SCAN+rVV10 structures that the learned potential PET-MAD searched, at 0 K with static nuclei. One-shot HSE06 is HSE06's energy and levels on r²SCAN+rVV10's orbitals, without self-consistency. r²SCAN+rVV10's bare surface energies, as means over Wulff shapes, against 17 measured on oxides, nearly all by calorimetry on powders: 28% off on average (our mark is 25%), and 7 are too large in size; the changes between them are 79% off (mark 50%), and 37 of 49 go the right way. This missed our marks. The measurements disagree too: monoclinic ZrO2 has 3.45 J/m² by its heat of solution (Radha et al., 2009), and 1.93 by that of adsorbing water (Drazin and Castro, 2015). r²SCAN+rVV10's shifts of the outer atoms, against 18 from diffraction on TiO2, Al2O3, MgO and ZnO: 64% off on average (our mark is 40%), and 12 are too large in size; 16 of 18 have the right sign. This missed our marks. A search with twice the effort, from another seed, found a lower form, by over 0.02 J/m², in 0 of 40 bare films that keep their phase. The largest gain was 0.00 J/m², or 0% of their mean surface energy. The records give the forms so found, but a film with no such start may have missed as much."], "members": [{"member": "at -2% biaxial strain", "r²SCAN+rVV10": 384.0, "r²SCAN": 295.0, "PBEsol": 247.6, "LDA": 325.3, "one-shot HSE06": 211.6, "HSE06": 213.2}, {"member": "at its crystal's own lattice", "r²SCAN+rVV10": 398.6, "r²SCAN": 306.6, "PBEsol": 262.6, "LDA": 357.9, "one-shot HSE06": 231.0, "HSE06": 233.2}, {"member": "at +2% biaxial strain", "r²SCAN+rVV10": 453.3, "r²SCAN": 356.9, "PBEsol": 314.7, "LDA": 432.4, "one-shot HSE06": 290.9, "HSE06": 293.7}, {"member": "with its lattice free", "r²SCAN+rVV10": 321.2, "r²SCAN": 236.0, "PBEsol": 186.2, "LDA": 263.1, "one-shot HSE06": 163.7, "HSE06": 165.6}], "agreement": {"margin": 3.0, "all methods": {"on_each_member's_sign": {"agree": 4, "disagree": 0}, "on_each_pair's_order": {"agree": 6, "disagree": 0}}, "r²SCAN against r²SCAN+rVV10": {"on_each_member's_sign": {"agree": 4, "disagree": 0}, "on_each_pair's_order": {"agree": 6, "disagree": 0}, "mean_difference": -90.7, "mean_absolute_difference_as_percent_of_the_mean_size": 23.3, "mean_absolute_difference_in_changes_between_members_as_percent_of_their_mean_size": 8.9}, "PBEsol against r²SCAN+rVV10": {"on_each_member's_sign": {"agree": 4, "disagree": 0}, "on_each_pair's_order": {"agree": 6, "disagree": 0}, "mean_difference": -136.0, "mean_absolute_difference_as_percent_of_the_mean_size": 35.1, "mean_absolute_difference_in_changes_between_members_as_percent_of_their_mean_size": 2.7}, "LDA against r²SCAN+rVV10": {"on_each_member's_sign": {"agree": 4, "disagree": 0}, "on_each_pair's_order": {"agree": 6, "disagree": 0}, "mean_difference": -44.6, "mean_absolute_difference_as_percent_of_the_mean_size": 11.5, "mean_absolute_difference_in_changes_between_members_as_percent_of_their_mean_size": 31.8}, "one-shot HSE06 against r²SCAN+rVV10": {"on_each_member's_sign": {"agree": 4, "disagree": 0}, "on_each_pair's_order": {"agree": 6, "disagree": 0}, "mean_difference": -165.0, "mean_absolute_difference_as_percent_of_the_mean_size": 42.4, "mean_absolute_difference_in_changes_between_members_as_percent_of_their_mean_size": 12.1}, "HSE06 against r²SCAN+rVV10": {"on_each_member's_sign": {"agree": 4, "disagree": 0}, "on_each_pair's_order": {"agree": 6, "disagree": 0}, "mean_difference": -163.0, "mean_absolute_difference_as_percent_of_the_mean_size": 41.8, "mean_absolute_difference_in_changes_between_members_as_percent_of_their_mean_size": 12.5}}}, {"quantity": "the film's gap, in eV", "methods_and_checks": ["Single points, in VASP unless another code is named, on r²SCAN+rVV10 structures that the learned potential PET-MAD searched, at 0 K with static nuclei. One-shot HSE06 is HSE06's energy and levels on r²SCAN+rVV10's orbitals, without self-consistency. The crystals' ionisation energies in HSE06, one-shot or self-consistent, against 9 from photoemission on oxides and GaN: 7% off on average (our mark is 10%), and 3 are too large in size; the changes between them are 71% off (mark 50%), and 24 of 27 go the right way. This missed our marks. A search with twice the effort, from another seed, found a lower form, by over 0.02 J/m², in 0 of 40 bare films that keep their phase. The largest gain was 0.00 J/m², or 0% of their mean surface energy. The records give the forms so found, but a film with no such start may have missed as much. One-shot gaps are wider than self-consistent ones by 10% in TiO2, 32% in CeO2, and within 5% of them in our other compounds that had both."], "members": [{"member": "at -2% biaxial strain", "r²SCAN+rVV10": 2.43, "one-shot HSE06": 3.96, "HSE06": 3.55}, {"member": "at its crystal's own lattice", "r²SCAN+rVV10": 2.2, "one-shot HSE06": 3.73, "HSE06": 3.32}, {"member": "at +2% biaxial strain", "r²SCAN+rVV10": 2.05, "one-shot HSE06": 3.58, "HSE06": 3.17}, {"member": "with its lattice free", "r²SCAN+rVV10": 2.95, "one-shot HSE06": 4.5, "HSE06": 4.1}], "agreement": {"margin": 0.05, "all methods": {"on_each_member's_sign": {"agree": 4, "disagree": 0}, "on_each_pair's_order": {"agree": 6, "disagree": 0}}, "one-shot HSE06 against r²SCAN+rVV10": {"on_each_member's_sign": {"agree": 4, "disagree": 0}, "on_each_pair's_order": {"agree": 6, "disagree": 0}, "mean_difference": 1.53, "mean_absolute_difference_as_percent_of_the_mean_size": 63.8, "mean_absolute_difference_in_changes_between_members_as_percent_of_their_mean_size": 2.0}, "HSE06 against r²SCAN+rVV10": {"on_each_member's_sign": {"agree": 4, "disagree": 0}, "on_each_pair's_order": {"agree": 6, "disagree": 0}, "mean_difference": 1.13, "mean_absolute_difference_as_percent_of_the_mean_size": 46.8, "mean_absolute_difference_in_changes_between_members_as_percent_of_their_mean_size": 3.1}}}, {"quantity": "the crystal's ionisation energy through the film's faces, as their mean, in eV", "methods_and_checks": ["Single points, in VASP unless another code is named, on r²SCAN+rVV10 structures that the learned potential PET-MAD searched, at 0 K with static nuclei. One-shot HSE06 is HSE06's energy and levels on r²SCAN+rVV10's orbitals, without self-consistency. The crystals' ionisation energies in HSE06, one-shot or self-consistent, against 9 from photoemission on oxides and GaN: 7% off on average (our mark is 10%), and 3 are too large in size; the changes between them are 71% off (mark 50%), and 24 of 27 go the right way. This missed our marks. A search with twice the effort, from another seed, found a lower form, by over 0.02 J/m², in 0 of 40 bare films that keep their phase. The largest gain was 0.00 J/m², or 0% of their mean surface energy. The records give the forms so found, but a film with no such start may have missed as much. One-shot gaps are wider than self-consistent ones by 10% in TiO2, 32% in CeO2, and within 5% of them in our other compounds that had both."], "members": [{"member": "at -2% biaxial strain", "r²SCAN+rVV10": 7.45, "one-shot HSE06": 8.12, "HSE06": 8.14}, {"member": "at its crystal's own lattice", "r²SCAN+rVV10": 7.22, "one-shot HSE06": 7.91, "HSE06": 7.92}, {"member": "at +2% biaxial strain", "r²SCAN+rVV10": 7.07, "one-shot HSE06": 7.76, "HSE06": 7.76}, {"member": "with its lattice free", "r²SCAN+rVV10": 7.48, "one-shot HSE06": 8.17, "HSE06": 8.19}], "agreement": {"margin": 0.05, "all methods": {"on_each_member's_sign": {"agree": 4, "disagree": 0}, "on_each_pair's_order": {"agree": 5, "disagree": 0, "too_close_to_tell": 1}}, "one-shot HSE06 against r²SCAN+rVV10": {"on_each_member's_sign": {"agree": 4, "disagree": 0}, "on_each_pair's_order": {"agree": 5, "disagree": 0, "too_close_to_tell": 1}, "mean_difference": 0.685, "mean_absolute_difference_as_percent_of_the_mean_size": 9.4, "mean_absolute_difference_in_changes_between_members_as_percent_of_their_mean_size": 4.1}, "HSE06 against r²SCAN+rVV10": {"on_each_member's_sign": {"agree": 4, "disagree": 0}, "on_each_pair's_order": {"agree": 5, "disagree": 0, "too_close_to_tell": 1}, "mean_difference": 0.697, "mean_absolute_difference_as_percent_of_the_mean_size": 9.5, "mean_absolute_difference_in_changes_between_members_as_percent_of_their_mean_size": 4.8}}}, {"quantity": "the mean surface stress, in N/m", "methods_and_checks": ["Single points, in VASP unless another code is named, on r²SCAN+rVV10 structures that the learned potential PET-MAD searched, at 0 K with static nuclei. One-shot HSE06 is HSE06's energy and levels on r²SCAN+rVV10's orbitals, without self-consistency. It hasn't been checked against measurements. A search with twice the effort, from another seed, found a lower form, by over 0.02 J/m², in 0 of 40 bare films that keep their phase. The largest gain was 0.00 J/m², or 0% of their mean surface energy. The records give the forms so found, but a film with no such start may have missed as much."], "members": [{"member": "at -2% biaxial strain", "r²SCAN+rVV10": 3.76}, {"member": "at its crystal's own lattice", "r²SCAN+rVV10": 2.71}, {"member": "at +2% biaxial strain", "r²SCAN+rVV10": 1.89}]}]}